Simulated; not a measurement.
{"stack_from_the_bottom_up": "Cu(111) | Ru(10-10)", "subject": "The electrical resistance and the adhesion of a clean, sharp join of two conductors, as at the floor of a via in a chip's wiring.", "series": ["Sharp joins of Cu and Ru (what changes is their faces or their orientation, and with those the strains of the match)", "Sharp joins with Cu(111) (what changes is the other conductor, and with it the match of the lattices)", "Sharp joins with Ru(10-10) (what changes is the other conductor, and with it the match of the lattices)"], "method": {"structure": "Plane-wave PAW r²SCAN in our DFT code, at 0 K, with a smooth cutoff centred on 450 eV and no spin–orbit coupling. The slab has 100 atoms and 56 Å², with vacuum beyond it and a dipole correction. Its crystals share one plane lattice, at which each bulk was relaxed along the normal. Each lead's outer planes keep that bulk's spacing, and the upper ones move as one block. The rest was relaxed with 16 k-points in the plane and 0.2 eV of Gaussian smearing, without spin.", "search": "The learned potentials PET-MAD-XS and PET-MAD proposed forms, in 360 relaxations and short anneals. Those varied each crystal's translation and twin, and the number of each lead's atoms at its face (by whole formula units), which come from or go to its bulk. 2 of 2 independent searches ended within 0.01 J/m² of PET-MAD's lowest. r²SCAN relaxed 5 forms, and the lowest that kept both leads' crystals whole is given. The faces, their terminations and orientation, and the repeat were chosen, and not searched. The interfaces were kept sharp, so mixing and reaction weren't tried.", "resistance": "Landauer transmission at zero bias between two semi-infinite perfect crystals, from plane-wave PAW DFT in our DFT code, in r²SCAN, PBEsol and LAK (the meta-GGA of Lebeda, Aschebrock and Kümmel), all on one structure. The junction's potential comes from a slab of 195 atoms, with about 15 Å or more of each crystal, k-points that span 38 Å or more, a Gaussian smearing of 0.1 eV and no search for lower electronic states. Each crystal's potential comes from a bulk run of its own. The plane waves fade out smoothly around 450 eV in r²SCAN, 360 eV in PBEsol and 570 eV in LAK. The conductance per area, G, is averaged over the electrons' energies at 300 K, with the atoms at rest, and is summed over 98 inequivalent k-points in r²SCAN, on a fixed mesh of 16×12. With G₁ and G₂ the perfect crystals' ballistic conductances, the specific resistance is 1/G − (1/G₁ + 1/G₂)/2, a formula that takes the arriving electrons' directions to be randomised. 1 fΩ m² is 10⁻¹⁵ Ω m².", "adhesion": "The work of adhesion parts two materials. A bare lead is left with a perfect, pure face, for which any atoms come from or go to its bulk. Each half keeps the stack's plane lattice, and was shaken and relaxed by r²SCAN, with no search for reconstructions. The energies are single points with 30 k-points and 0.15 eV of smearing, extrapolated to none, each with a search for lower electronic states, which tries other magnetic orders in r²SCAN only. PBEsol and RPBE use r²SCAN's structures, scaled evenly to their own mean volume of the two leads."}, "checks_and_errors": {"resistance": "This method missed its lab check. On sharp joins of 27 pairs of elemental metals, the main method differed from the resistances measured in cold, mostly sputtered multilayers by a factor of 1.8 on average, with 16 too high, and several off by over threefold. A magnet counted by a quarter of the sum of its two spins' resistances. Without the 4 pairs that mix most in those samples the mean factor was 1.6. Where two pairs' measurements differ by over 75%, it ordered them rightly 83% of the time. Through a layer of h-BN it was many orders of magnitude under the one measurement, whose transferred sheet may not have been in clean contact. We found no usable measurement for a conducting liner, a residue or a compound's join. As a second code, SIESTA with TBtrans repeated 88 of our smaller junctions in PBEsol, on the same structures and by the same formula. Of those, 53 had a liner or residue, and 81 were drawn at random. It gave no result on 2 more. It hadn't finished 2 more. Our DFT code's whole resistance differed from SIESTA's by a median 1.9%, and by at most 17%.", "adhesion": "Works of adhesion missed our lab check, on 12 similar pairs, nearly all with Cu. Clean cells at 0 K differed from the measurements, most of which were made hot, by 99% of their size on average (10 too high).", "our_tests_of_these_stacks": "In 12 stacks, longer leads with refined k-points moved the resistance by under 4%, but by 9% through graphene. In eight, denser k-points moved the work by under 1%. Relaxing 4 Å more of each lead moved the work by up to 3%, and the resistance by up to 4% in six joins and by 5, 9 and 21% through three crystalline films. In 12 joins drawn at random, a search of twice the effort from another seed found a form over 0.01 J/m² lower once, by 0.02 J/m². Another orientation can change both values far more.", "limits": "A real join is often rough, mixed or contaminated. A small repeat has no widely spaced misfit dislocations, and fixes the crystals' orientation and strain."}, "layers_in_r²SCAN": {"lower Cu": {"crystal": "fcc", "surface_cells": 10, "principal_strains_in_the_plane_percent": [1.8, 0.3], "strain_along_the_normal_percent": -0.7}, "upper Ru": {"crystal": "hcp", "surface_cells": 5, "principal_strains_in_the_plane_percent": [-0.3, -1.7], "strain_along_the_normal_percent": 0.6, "least_angle_between_its_closest_rows_and_those_of_the_crystal_below_deg": 19}, "atoms_added_to_the_lower_and_the_upper_lead's_perfect_face": [0, 0]}, "resistance": {"by_method": {"r²SCAN": {"specific_resistance_fOhm_m2": 1.03, "conductance_per_fOhm_m2": 0.5468, "perfect_crystal's_ballistic_conductance_per_fOhm_m2": {"lower Cu": 1.11, "upper Ru": 1.43}, "percent_of_channels_reflected": {"lower Cu": 50.8, "upper Ru": 61.9}, "percent_that_must_reflect_for_want_of_a_channel_at_the_same_wavevector_of_this_cell": {"lower Cu": 3.0, "upper Ru": 25.0}, "change_in_the_resistance_on_every_other_k_point_percent": 0.9}, "PBEsol": {"specific_resistance_fOhm_m2": 1.05, "conductance_per_fOhm_m2": 0.5412, "perfect_crystal's_ballistic_conductance_per_fOhm_m2": {"lower Cu": 1.11, "upper Ru": 1.43}, "percent_of_channels_reflected": {"lower Cu": 51.2, "upper Ru": 62.0}, "percent_that_must_reflect_for_want_of_a_channel_at_the_same_wavevector_of_this_cell": {"lower Cu": 4.0, "upper Ru": 25.0}, "change_in_the_resistance_on_every_other_k_point_percent": 1.7}, "LAK": {"specific_resistance_fOhm_m2": 1.03, "conductance_per_fOhm_m2": 0.5481, "perfect_crystal's_ballistic_conductance_per_fOhm_m2": {"lower Cu": 1.11, "upper Ru": 1.44}, "percent_of_channels_reflected": {"lower Cu": 50.7, "upper Ru": 61.9}, "percent_that_must_reflect_for_want_of_a_channel_at_the_same_wavevector_of_this_cell": {"lower Cu": 3.0, "upper Ru": 25.0}, "change_in_the_resistance_on_every_other_k_point_percent": 0.8}}, "range_across_methods_as_percent_of_their_mean": 1.9, "what_it_adds_to_a_via_of_10_by_10_nm_in_r²SCAN_ohm": 10.3, "specific_resistance_if_the_join_scattered_every_electron_at_random_from_r²SCAN's_leads_fOhm_m2": 0.798}, "adhesion": {"lower Cu | upper Ru": {"work_of_adhesion_J_m2": {"r²SCAN": 3.37, "PBEsol": 3.63, "RPBE": 2.65}, "work_functions_of_the_parted_faces_in_r²SCAN_eV": {"lower half": 4.8, "upper half": 4.77}}}, "other_low_forms": [{"r²SCAN_energy_over_the_given_form_J_m2": 0.028, "r²SCAN_specific_resistance_fOhm_m2": 1.02}], "bonds_and_charges_in_r²SCAN": {"lower Cu | upper Ru": {"spacing_of_the_two_first_layers_A": 1.91, "their_ranges_of_heights_A": [0.61, 0.04], "pairs_of_the_two_materials": {"Cu-Ru": {"shortest_A": 2.51, "within_3.32_A": {"per_nm2": 53.1, "mean_A": 2.66}}}, "atoms_at_the_interface": {"lower Cu": {"Cu": {"atoms": 10, "mean_bader_charge_e": 0.02}}, "upper Ru": {"Ru": {"atoms": 5, "mean_bader_charge_e": -0.08}}}}, "the leads' deeper relaxed planes": {"lower Cu": {"Cu": {"atoms": 20, "mean_bader_charge_e": 0.0}}, "upper Ru": {"Ru": {"atoms": 20, "mean_bader_charge_e": 0.01}}}, "net_bader_charge_e_per_nm2": {"lower Cu": 0.4, "upper Ru": -0.4}}, "notes": ["r²SCAN found moments of up to 0.4 μB in the upper half, counting the slab's far faces. The other methods' single points lost them, so those moments may be an artefact of r²SCAN."], "structure": {"about": "The relaxed slab. Its first 20 atoms and its next 20 are perfect crystal, which the lower and the upper lead continue.", "cell_A": [[6.7877, 0.0, 0.0], [-3.0094, 8.3224, 0.0], [0.0, 0.0, 34.0]], "atoms_A": [["Cu", 4.713, 5.524, 8.549], ["Cu", -1.62, 8.021, 8.549], ["Cu", 1.844, 2.195, 8.549], ["Cu", 2.299, 4.692, 8.549], ["Cu", 2.754, 7.189, 8.549], ["Cu", 6.218, 1.363, 8.549], ["Cu", -0.115, 3.86, 8.549], ["Cu", 0.339, 6.356, 8.549], ["Cu", 3.803, 0.531, 8.549], ["Cu", 4.258, 3.027, 8.549], ["Cu", 4.194, 6.905, 6.5], ["Cu", 0.871, 1.08, 6.5], ["Cu", 1.325, 3.576, 6.5], ["Cu", 1.78, 6.073, 6.5], ["Cu", 5.244, 0.247, 6.5], ["Cu", 5.699, 2.744, 6.5], ["Cu", -0.634, 5.241, 6.5], ["Cu", -0.179, 7.738, 6.5], ["Cu", 3.285, 1.912, 6.5], ["Cu", 3.739, 4.409, 6.5], ["Ru", 4.292, 4.959, 23.773], ["Ru", 1.731, 8.288, 23.773], ["Ru", 2.179, 3.294, 23.773], ["Ru", -0.382, 6.623, 23.773], ["Ru", 0.066, 1.63, 23.773], ["Ru", 1.955, 5.791, 24.563], ["Ru", 2.403, 0.798, 24.563], ["Ru", -0.158, 4.127, 24.563], ["Ru", 4.068, 7.456, 24.563], ["Ru", 4.517, 2.462, 24.563], ["Ru", 3.236, 4.127, 26.13], ["Ru", 0.675, 7.456, 26.13], ["Ru", 1.123, 2.462, 26.13], ["Ru", -1.439, 5.791, 26.13], ["Ru", 5.797, 0.798, 26.13], ["Ru", 0.899, 4.959, 26.92], ["Ru", -1.663, 8.288, 26.92], ["Ru", 5.573, 3.294, 26.92], ["Ru", 3.012, 6.623, 26.92], ["Ru", 3.46, 1.63, 26.92], ["Cu", -0.011, 1.62, 14.563], ["Cu", -0.101, 4.115, 15.026], ["Cu", 1.98, 5.767, 15.177], ["Cu", 1.621, 8.225, 14.579], ["Cu", 4.532, 2.466, 15.107], ["Cu", 4.383, 5.03, 14.58], ["Cu", -0.383, 6.605, 14.597], ["Cu", 2.346, 0.784, 15.034], ["Cu", 2.292, 3.294, 14.58], ["Cu", 4.035, 7.478, 15.147], ["Cu", 5.658, 2.851, 12.758], ["Cu", -0.659, 5.252, 12.642], ["Cu", -0.027, 7.822, 12.601], ["Cu", 3.392, 1.899, 12.801], ["Cu", 3.598, 4.361, 12.535], ["Cu", 4.283, 6.905, 12.731], ["Cu", 1.081, 1.082, 12.58], ["Cu", 1.198, 3.618, 12.577], ["Cu", 1.806, 6.155, 12.745], ["Cu", 5.498, 0.367, 12.517], ["Cu", 5.21, 4.151, 10.595], ["Cu", -1.085, 6.649, 10.606], ["Cu", 2.404, 0.817, 10.565], ["Cu", 2.761, 3.278, 10.571], ["Cu", 3.267, 5.827, 10.607], ["Cu", -2.999, 8.287, 10.555], ["Cu", 0.348, 2.462, 10.593], ["Cu", 0.852, 5.006, 10.596], ["Cu", 1.355, 7.485, 10.586], ["Cu", 4.756, 1.68, 10.602], ["Ru", 0.667, 7.452, 16.767], ["Ru", 1.125, 2.46, 16.726], ["Ru", -1.431, 5.791, 16.765], ["Ru", 5.784, 0.795, 16.752], ["Ru", 3.254, 4.127, 16.759], ["Ru", -1.666, 8.289, 17.507], ["Ru", 5.584, 3.294, 17.5], ["Ru", 3.014, 6.623, 17.52], ["Ru", 3.454, 1.628, 17.498], ["Ru", 0.902, 4.954, 17.51], ["Ru", -0.381, 6.622, 19.068], ["Ru", 0.068, 1.63, 19.051], ["Ru", 4.297, 4.957, 19.063], ["Ru", 1.73, 8.288, 19.06], ["Ru", 2.18, 3.291, 19.051], ["Ru", 4.068, 7.457, 19.825], ["Ru", 4.518, 2.461, 19.817], ["Ru", 1.957, 5.788, 19.824], ["Ru", 2.403, 0.798, 19.823], ["Ru", -0.155, 4.124, 19.824], ["Ru", -1.438, 5.791, 21.415], ["Ru", 5.798, 0.799, 21.412], ["Ru", 3.237, 4.125, 21.412], ["Ru", 0.675, 7.455, 21.414], ["Ru", 1.123, 2.461, 21.413], ["Ru", 3.012, 6.623, 22.209], ["Ru", 3.461, 1.63, 22.208], ["Ru", 0.9, 4.958, 22.209], ["Ru", -1.662, 8.288, 22.209], ["Ru", 5.573, 3.294, 22.208]]}, "run_times": ["r²SCAN relaxation of a bulk crystal, in our DFT code (1 atoms): 5 s on 8 vCPUs (AMD EPYC).", "r²SCAN relaxation of a bulk crystal, in our DFT code (2 atoms): 11 s on 16 vCPUs (AMD EPYC).", "r²SCAN relaxation of the bulk crystals on their common plane lattice, in our DFT code (1 atoms): 53 s on 16 vCPUs (AMD EPYC).", "search for the stack's forms with the learned potentials PET-MAD-XS and PET-MAD, 2 runs (100 atoms): 491 to 498 s each on 16 vCPUs (Intel Xeon).", "r²SCAN relaxation of the stack, in our DFT code, 5 runs (99 to 100 atoms): 18 to 28 s each on one H200.", "r²SCAN single point of a strained bulk crystal, in our DFT code (1 atoms): 65 s on 16 vCPUs (AMD EPYC).", "r²SCAN single point, in our DFT code, 5 runs (50 to 100 atoms): 22 to 333 s each on one H200.", "r²SCAN relaxation of one of the parted halves, in our DFT code, 3 runs (50 atoms): 12 to 27 s each on one H200.", "PBEsol relaxation of a bulk crystal, in our DFT code (1 atoms): 5 s on 8 vCPUs (AMD EPYC).", "PBEsol relaxation of a bulk crystal, in our DFT code (2 atoms): 11 s on 16 vCPUs (AMD EPYC).", "PBEsol single point, in our DFT code, 3 runs (50 to 100 atoms): 13 to 25 s each on one H200.", "RPBE relaxation of a bulk crystal, in our DFT code (1 atoms): 5 s on 8 vCPUs (AMD EPYC).", "RPBE relaxation of a bulk crystal, in our DFT code (2 atoms): 9 s on 16 vCPUs (AMD EPYC).", "RPBE single point, in our DFT code, 3 runs (50 to 100 atoms): 14 to 36 s each on one H200.", "r²SCAN transmission in our DFT code, 2 runs (195 atoms): 94 to 96 s each on one H200.", "PBEsol transmission in our DFT code (195 atoms): 88 s on one H200.", "LAK transmission in our DFT code (195 atoms): 122 s on one H200."]}